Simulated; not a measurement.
{"formula": "Sr3Pt8In", "space_group": "R3m", "property": "plasma frequency and Fermi velocity", "method": {"name": "r²SCAN", "program": "The DFT code and BoltzTraP2 26.3.1", "known_error": "In our tests on 28 metals, its plasma frequencies missed the measured ones by 13% in the median and were mostly too high, most of all in the magnets Fe and FeSn, at 1.7 and 2.6 times the measured."}, "notes": ["BoltzTraP2 interpolated the bands from 98 irreducible k-points. The sums over the Fermi surface are at 300 K, without spin–orbit coupling. The plasma frequency is Drude's, unscreened. All electrons are taken to have one mean free path λ, which isn't calculated. Correlations that make electrons heavier are left out."], "structure": {"cell": {"a": 5.486, "c": 26.803}, "sites": [["Sr", "3a", 0, 0, 0], ["Sr", "3a", 0, 0, 0.1272], ["Sr", "3a", 0, 0, 0.5049], ["Pt", "3a", 0, 0, 0.314], ["Pt", "3a", 0, 0, 0.8145], ["Pt", "9b", 0.1661, 0.8339, 0.899], ["Pt", "9b", 0.1682, 0.8318, 0.3966], ["In", "3a", 0, 0, 0.6284]], "relaxed_in": "r²SCAN", "starting_structure": "a calculated one from the Alexandria database"}, "values": {"plasma_frequency_eV": 3.5, "rms_fermi_velocity_1e5_m_per_s": 5.04, "resistivity_times_mean_free_path_1e-16_ohm_m2": 21.9, "lowest_plasma_frequency_eV": 3.28, "highest_plasma_frequency_eV": 3.61, "resistivity_times_mean_free_path_along_best_axis_1e-16_ohm_m2": 20.1, "resistivity_times_mean_free_path_along_worst_axis_1e-16_ohm_m2": 26.7}, "ground_state": {"method": "r²SCAN", "program": "dft", "energy_above_hull_meV_per_atom": 13, "magnetic_order": "none"}, "notes_on_the_results": {"notes": ["The plasma frequency is 3.61 eV in the ab plane and 3.28 along c, with a root mean square of 3.50. On their own k-mesh, these sums have 0.36 states per eV and atom at the Fermi level.", "The resistivity times λ is 20.1 × 10⁻¹⁶ Ω m² in the ab plane and 26.7 along c, with a harmonic mean of 21.9."]}, "run_times": {"this_property": ["r²SCAN single point with band energies (12 atoms, 196 k-points, bands at 48 k-points): 32 s on 4 vCPUs (AMD EPYC).", "r²SCAN single point with band energies, 2 runs (12 atoms, 196 k-points): 17 s (bands at 98 k-points) and 44 s (bands at 320 k-points) on 16 vCPUs (AMD EPYC).", "BoltzTraP2, band interpolation and Boltzmann transport, 2 runs (12 atoms, 8 bands): 5 s (48 irreducible k-points) and 5 s (98 irreducible k-points) on 4 vCPUs (AMD EPYC).", "Together these used 19 vCPU-minutes."]}}